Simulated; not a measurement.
{"formula": "Mn3Zn10", "space_group": "Fmm2", "property": "relaxed structure and formation energy", "method": {"name": "r²SCAN", "program": "dft", "known_error": "On magnetic metals in our tests, it missed measured formation enthalpies by 0.08 eV per atom and volumes by 2% on average. Its competing phases and elements may have used any of our builds. Put on one zero, their energies agreed within 0.13 meV per atom in nine of ten, but about one magnetic run in fifty ended in another state."}, "notes": ["The hull is built from a list of measured and predicted phases of these elements, in the same method. Most of those were relaxed by a learned potential and then loosely by DFT, which in a few left the potential's cell as it was.", "In our tests the cohesive energies of 22 transition metals missed by 0.4 eV per atom on average, and a compound carries its elements' errors in proportion.", "The states at the Fermi level are averaged over about 0.1 eV.", "A label such as Mn1 counts that element's sites, in the structure's order.", "The formation energy is relative to antiferromagnetic δ-Mn (lower in r²SCAN than its usual form) and hcp Zn.", "Our list of phases has no other structure of this formula, so none was compared.", "r²SCAN can give a metal moments that are too large, or that the real one lacks, and can choose the wrong order."], "values": {"formation_energy_eV_per_atom": -0.049, "energy_above_hull_meV_per_atom": 44, "cohesive_energy_eV_per_atom": 1.93, "band_gap_eV": 0.0, "states_at_fermi_level_per_eV_per_atom": 0.3, "unenhanced_sommerfeld_coefficient_mJ_per_K2_per_mol_of_atoms": 0.71, "density_g_per_cm3": 7.34, "volume_Å3_per_atom": 14.24, "magnetic_order": "antiferromagnetic", "kind_of_order_is_decided_in_this_method": true, "net_moment_μB_per_formula_unit": 0.0, "dimensions_of_bonding": 3, "is_polar": true, "nearest_neighbours_Å": {"Mn–Zn": 2.55, "Zn–Zn": 2.55, "Mn–Mn": 2.64}, "neighbours": {"Mn1": "10 Zn at 2.55 to 2.75 Å and 2 Mn at 2.64 Å [icosahedron]", "Mn2": "5 Mn at 2.64 to 3.16 Å and 8 Zn (2 at 2.65, 4 at 2.67 and 2 at 2.77 Å)", "Mn3": "11 Zn at 2.57 to 2.84 Å and 2 Mn at 2.78 and 3.16 Å", "Zn1": "11 Zn (9 at 2.55 to 2.74 and 2 at 3.15 Å) and 2 Mn at 2.75 Å", "Zn2": "9 Zn at 2.57 to 3.01 Å and 4 Mn (2 at 2.65 and 2 at 2.75 Å)", "Zn3": "7 Zn at 2.55 to 2.65 Å and 5 Mn (1 at 2.55, 2 at 2.70 and 2 at 2.77 Å) [icosahedron]", "Zn4": "2 Mn at 2.56 and 2.65 Å and 11 Zn (8 at 2.65 to 2.77 and 3 at 3.15 to 3.24 Å)", "Zn5 and Zn8": "8 Zn at 2.55 to 3.01 Å and 3 Mn at 2.57 to 2.67 Å", "Zn6": "2 Mn at 2.63 Å and 10 Zn at 2.63 to 3.08 Å", "Zn7": "10 Zn at 2.55 to 3.07 Å and 3 Mn (1 at 2.67, 1 at 2.71 and 1 at 2.84 Å)"}, "lowest_mixture_of_other_formulas": [{"formula": "MnZn3", "space_group": "Pm-3m", "share_of_atoms": 0.923, "formation_energy_eV_per_atom": -0.101, "structure_is_from": "the Materials Project"}, {"formula": "Zn", "share_of_atoms": 0.077}], "energy_above_that_mixture_meV_per_atom": 44}, "structure": {"cell": {"a": 12.68, "b": 12.985, "c": 8.997}, "sites": [["Mn", "8c", 0, 0.1644, 0], ["Mn", "8d", 0.1178, 0, 0.0504], ["Mn", "8d", 0.1785, 0, 0.3473], ["Zn", "4a", 0, 0, 0.5209], ["Zn", "4a", 0, 0, 0.807], ["Zn", "8c", 0, 0.0983, 0.2674], ["Zn", "8c", 0, 0.2, 0.7198], ["Zn", "8d", 0.1828, 0, 0.639], ["Zn", "16e", 0.1213, 0.1724, 0.4785], ["Zn", "16e", 0.177, 0.1797, 0.1681], ["Zn", "16e", 0.1799, 0.1465, 0.8611]], "relaxed_in": "r²SCAN", "before_relaxation": {"source": "a guess, made by putting other elements into another crystal's structure, and relaxing or resizing it with learned potentials", "space_group": "Fmm2", "cell": {"a": 12.77, "b": 12.821, "c": 9.047}, "sites": [["Mn", "8c", 0, 0.1738, 0], ["Mn", "8d", 0.1278, 0, 0.0466], ["Mn", "8d", 0.1781, 0, 0.3514], ["Zn", "4a", 0, 0, 0.525], ["Zn", "4a", 0, 0, 0.8221], ["Zn", "8c", 0, 0.0994, 0.271], ["Zn", "8c", 0, 0.1859, 0.7092], ["Zn", "8d", 0.1793, 0, 0.6499], ["Zn", "16e", 0.1387, 0.1699, 0.4945], ["Zn", "16e", 0.1734, 0.1792, 0.1802], ["Zn", "16e", 0.1771, 0.1487, 0.8611]]}}, "notes_on_the_results": {"notes": ["DFT reaches this structure both by itself and after a learned potential has taken the relaxation's first steps. No distortion of lower symmetry was looked for, except any that an order of spins or orbitals brings, so the crystal may be unstable against one."]}, "run_times": {"relaxation_and_ground_state": ["The learned potential PET-OMat, first guess at the structure, which DFT may not use (26 atoms): 11 s on 4 vCPUs (AMD EPYC).", "r²SCAN single point, 2 runs (26 atoms, 3×3×3 k-mesh, spin-polarised): 58 to 68 s each on 4 vCPUs (Intel Xeon).", "r²SCAN single point, 42 runs (spin-polarised): from 31 s (26 atoms, 5×5×5 k-mesh, light settings) to 4.1 min (52 atoms, 128 k-points) on 16 vCPUs, summing to 59 min.", "r²SCAN relaxation, 8 runs (spin-polarised): from 68 s (26 atoms, 45 k-points, 4 steps) to 15 min (52 atoms, 128 k-points, 4 steps) on 16 vCPUs (Intel Xeon), summing to 36 min.", "r²SCAN single point with band energies (52 atoms, 128 k-points, bands at 70 k-points, spin-polarised): 5.2 min on 16 vCPUs (Intel Xeon).", "Together these used 27 vCPU-hours."]}}